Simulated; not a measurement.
{"formula": "YAuAl3", "space_group": "I4mm", "property": "surface energy and work function", "of": {"face": "(0 0 1)", "terminations": ["Y, with Al at 1.01 Å beneath it as cut", "Au, with 2 Al at 1.45 Å beneath it as cut"]}, "method": {"name": "r²SCAN on a slab", "program": "dft", "known_error": "In our r²SCAN tests, work functions were 0.2 eV too low on average and up to 0.7 (37 faces of 16 crystals), and five elements' mean surface energies within 21% of measurement; compounds' are untested."}, "notes": ["The surface stress is rough: in our test on one face of a metal, it went from 0.8 to 1.9 N/m with the mesh and the thickness.", "The cut breaks 22.9 Y–Al (3.57 Å), 22.9 Y–Au (3.29 Å) and 5.7 Au–Al (2.45 Å) bonds per nm², for the two new faces together.", "The slab's two sides differ, so its energy and stress are their means, and any pair of numbers is in the order of the terminations.", "The slab is bare and stoichiometric. A learned potential (PET-OMat) chose its cut and starting positions, from which r²SCAN relaxed it, with its middle held. A reconstruction may have been missed, and no other thickness was tried.", "The values leave out spin–orbit coupling."], "structure": {"cell": {"a": 4.183, "c": 11.106}, "sites": [["Y", "2a", 0, 0, 0], ["Au", "2a", 0, 0, 0.371], ["Al", "2a", 0, 0, 0.5913], ["Al", "4b", 0, 0.5, 0.24]], "relaxed_in": "r²SCAN", "starting_structure": "a calculated one, made by putting other elements into a structure from the Materials Project or the Crystallography Open Database and relaxing it with the learned potential PET-OMat", "slab": {"atoms": 15, "thickness_A": 16.7, "surface_cell": {"a": 4.18, "b": 4.18, "gamma": 90.0}}}, "values": {"mean_surface_energy_J_per_m2": 1.54, "work_function_eV": [3.01, 4.4], "mean_tensile_surface_stress_averaged_over_directions_N_per_m": -0.7, "outer_atoms_move_out_from_slab_middle_A": [{"Y": -0.42}, {"Au": -0.1}]}, "ground_state": {"method": "r²SCAN", "program": "dft", "energy_above_hull_meV_per_atom": 0, "magnetic_order": "none"}, "notes_on_the_results": {"notes": ["Another cut of this face gives 1.64 J/m², as the mean of its two sides."]}, "run_times": {"this_property": ["The learned potential PET-OMat, first guess at the structure, which DFT may not use (5 atoms): 7 s on 4 vCPUs (AMD EPYC).", "The learned potential PET-OMat, screening and relaxations of candidate slabs, 3 runs (at most 112 atoms): from 25 s (1 face) to 2.3 min (12 faces) on 16 vCPUs, summing to 3.3 min.", "r²SCAN relaxation in a fixed cell, 5 runs (cell with vacuum): from 14 s (15 atoms, 81 k-points, 4 steps) to 78 s (20 atoms, 81 k-points, 5 steps) on 16 vCPUs, summing to 4.0 min.", "r²SCAN single point, 6 runs: from 25 s (10 atoms, 1,105 k-points) to 1.9 min (30 atoms, 90 k-points, cell with vacuum) on 16 vCPUs (Intel Xeon), summing to 7.0 min.", "r²SCAN single point, 4 runs: from 26 s (15 atoms, 169 k-points, cell with vacuum) to 56 s (5 atoms, 2,250 k-points) on 4 vCPUs (AMD EPYC), summing to 2.5 min.", "Together these used 4.0 vCPU-hours.", "These runs were for 5 cuts of its faces together."]}}